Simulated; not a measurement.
{"formula": "RbCuPdSe5", "space_group": "P2_1/m", "property": "elastic stiffness", "method": {"name": "r²SCAN, from the stresses under strains of about 1% with the atoms relaxed, at 0 K", "program": "dft", "known_error": "In our tests of r²SCAN on semiconductors and insulators without moments, the bulk modulus was typically 6% from the measured one (167 crystals), and the shear modulus 4%, mostly too high (57)."}, "notes": ["The constants are the independent ones, in Voigt's notation, with x along a and y in the plane of a and b.", "The first three moduli are a polycrystal's, as Hill's means of Reuss's and Voigt's bounds, and they give the sound speeds and the Debye temperature. The hydrostatic bulk modulus is a single crystal's, in the limit of zero pressure. The minimum conductivity is Cahill's estimate of what vibrations alone would carry in the same solid fully disordered, at high temperature, and isn't the crystal's.", "An elastically stable crystal can still have unstable vibrations.", "The remaining notes are on the crystal's structure and ground state.", "r²SCAN puts Cu's and Ag's filled d levels too high, so such a compound's gap is typically 0.6 to 1.1 eV too narrow, and can close."], "structure": {"cell": {"a": 6.32, "b": 7.33, "c": 9.17, "beta": 102.49}, "sites": [["Rb", "2e", 0.2376, 0.25, 0.4496], ["Cu", "2e", 0.3942, 0.25, 0.8918], ["Pd", "2a", 0, 0, 0], ["Se", "2e", 0.5389, 0.25, 0.1538], ["Se", "2e", 0.7745, 0.25, 0.8645], ["Se", "2e", 0.788, 0.25, 0.6102], ["Se", "4f", 0.1937, 0.5094, 0.792]], "relaxed_in": "r²SCAN", "starting_structure": "a measured one from the Crystallography Open Database"}, "values": {"bulk_modulus_GPa": 26.3, "shear_modulus_GPa": 13.8, "young_modulus_GPa": 35.2, "poisson_ratio": 0.28, "elastically_stable": true, "elastic_constants_GPa": {"C11": 47.5, "C12": 21.6, "C13": 17.5, "C22": 76.0, "C23": 9.1, "C33": 32.0, "C44": 7.6, "C55": 18.2, "C66": 16.3, "C15": 2.7, "C25": 7.3, "C35": -3.4, "C46": 3.4}, "density_g_per_cm3": 5.21, "hydrostatic_bulk_modulus_GPa": 24.5, "bulk_modulus_bounds_GPa": [24.5, 28.0], "shear_modulus_bounds_GPa": [12.0, 15.6], "universal_anisotropy_index": 1.6, "bulk_over_shear_modulus": 1.91, "young_moduli_along_x_y_z_GPa": [33.7, 63.9, 24.4], "linear_compressibilities_along_x_y_z_per_TPa": [8.51, 7.8, 24.4], "longitudinal_sound_speed_km_per_s": 2.93, "transverse_sound_speed_km_per_s": 1.63, "mean_sound_speed_km_per_s": 1.81, "debye_temperature_K": 182, "minimum_lattice_thermal_conductivity_W_per_m_K": 0.39}, "ground_state": {"method": "r²SCAN", "program": "dft", "energy_above_hull_meV_per_atom": 0, "magnetic_order": "none"}, "run_times": {"this_property": ["r²SCAN relaxation in a fixed cell for the elastic constants, 8 runs (16 atoms, 48 k-points): from 54 s (5 steps) to 2.4 min (6 steps) on 4 vCPUs, summing to 12 min.", "r²SCAN relaxation in a fixed cell for the elastic constants (16 atoms, 48 k-points, 6 steps): 35 s on 16 vCPUs (AMD EPYC).", "Together these used 58 vCPU-minutes."]}}